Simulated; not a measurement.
{"formula": "Y4Rh3", "space_group": "R-3m", "property": "optical response and colour of a metal", "method": {"name": "r²SCAN", "program": "dft", "known_error": "In our tests on 21 metals, its reflectance near 633 nm missed the measured one by 4 percentage points in the median, but by 19 to 28 in copper, TiN and AuAl₂, and in an earlier test by 38 in VN."}, "notes": ["The spectrum is that of independent particles, without local fields or spin–orbit coupling. The free electrons' damping isn't calculated, but taken as 0.1 eV. The transitions between bands are smeared by 0.1 eV, and their lifetimes, which would smooth peaks and dips, are left out.", "A reflectance is a flat surface's at normal incidence, and the colour is that of its mirror reflection in daylight. They and ε are means over polarisations. The film is free-standing and has that mean ε, and the sunlight is AM1.5G. The sphere is far smaller than the wavelength, and a value for a range is a mean over photon energy. The dip is the lowest clear local minimum from 390 to 750 nm, and its place is only rough.", "The lowest plasmon is taken as the first energy at which ε₁ rises through zero with an ε₂ under 2, or under 5 if that zero is sharp. The strongest peak of energy loss can lie far higher. Over 8 eV ε₁ often grazes zero, so the plasmon can be many eV wide, and another zero could have counted. Its energy hasn't been tested against measurement."], "structure": {"cell": {"a": 4.798, "c": 23.73}, "sites": [["Y", "6c", 0, 0, 0.125], ["Y", "6c", 0, 0, 0.3757], ["Rh", "3a", 0, 0, 0], ["Rh", "6c", 0, 0, 0.2509]], "relaxed_in": "r²SCAN", "starting_structure": "a calculated one from the Alexandria database"}, "values": {"unscreened_plasma_energy_of_free_electrons_eV": 3.71, "polarisation_of_plasmon_and_onset": "none, as they are those of the mean ε", "lowest_plasmon_eV": 11.25, "interband_onset_eV": null, "reflectance_percent": {"450 nm": 38, "550 nm": 51, "633 nm": 55, "650 nm": 56}, "permittivity_at_633_nm": {"ε1": -4.2, "ε2": 15}, "dip_in_reflectance": {"wavelength_nm": 410, "reflectance_percent": 35}, "interband_ε2": {"0.5 eV": 38, "0.75 eV": 43, "1 eV": 39, "1.25 eV": 30, "1.5 eV": 22, "2 eV": 14, "3 eV": 8.5, "5 eV": 10}, "plasmonic_quality_−ε1/ε2_at_633_nm": 0.28, "colour_CIELAB": {"L*": 77, "a*": 0, "b*": 13, "C*": 13}, "sunlight_absorbed_by_an_opaque_piece_percent": 43, "daylight_through_a_10_nm_film_percent": 35, "width_of_hyperbolic_range_eV": 0.0, "absorption_of_a_small_sphere_in_water_um2_per_um3": {"400 to 700 nm": 22, "700 to 1350 nm": 5.7}, "mean_interband_ε2_from_800_to_2500_nm": 35}, "ground_state": {"method": "r²SCAN", "program": "dft", "energy_above_hull_meV_per_atom": 12, "magnetic_order": "none"}, "notes_on_the_results": {"notes": ["The mean ε₁ first rises through zero at 0.68 eV, but with an ε₂ of 44 that is too damped to count as a plasmon. The lowest zero that is sharp, or has little loss, is the plasmon at 11.25 eV.", "Up to 8 eV, the mean ε₂ of the transitions between bands has a local peak of 10 at 3.9 eV. It is already over 1 at 0.3 eV, the lowest energy that is looked at, so no onset is given. A clear window, in which it stays under 1 just above the plasmon, is looked for only where the plasmon lies under 5 eV.", "At 633 nm, depending on the polarisation, it reflects 57% across c and 51% along c, a contrast of 6 points.", "The absorption of a small sphere of it in water has no strong, clear peak between 0.5 and 5 eV, but rises to 47 μm² per μm³ by 5 eV. The sphere's plasmon needs ε₁ near −3.5 and a small ε₂.", "From 0.63 eV to 0.85 eV, ε₁ is negative for one polarisation and positive for another, and that is the widest of several such stretches. But to count as hyperbolic it has to be larger in size than ε₂ in both, and no such range is 0.05 eV wide. Within that stretch it comes nearest at 0.66 eV, where ε is −4.4 + 46i across c and 4.7 + 40i along c.", "The remaining notes are on the crystal's structure and ground state.", "An estimate puts this formula's other structure higher. It rests on a stored DFT result in the DFT code's r²SCAN."]}, "run_times": {"this_property": ["r²SCAN single point with independent-particle optics (7 atoms, 400 k-points, 129 bands, k·p interpolation between the k-points): 77 s on 4 vCPUs (AMD EPYC)."]}}